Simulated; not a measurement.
{"formula": "Rb2SnS3", "space_group": "C2/m", "property": "spin–orbit splittings at the band edges", "method": {"name": "r²SCAN with spin–orbit coupling", "program": "dft", "known_error": "In our tests on 11 semiconductors with no atom heavier than tellurium, r²SCAN's split-off energies were typically 5% under the measured ones (in Carrier and Wei, arXiv:cond-mat/0403409), while its gaps are usually too narrow, and its spin splittings have had only one test against measurement (Sakano et al., arXiv:1205.3005)."}, "notes": ["The bands, and so the gap, were made self-consistent with spin–orbit coupling, with no atom moved.", "The crystal has an inversion, which with time reversal keeps every level twofold, so no band's spins are split.", "Coordinates of k are in the reciprocal axes of the conventional cell.", "The remaining notes are on the crystal's structure and ground state.", "The gap in r²SCAN+rVV10 is typically 20 to 30% too narrow, by our tests."], "values": {"r²SCAN_gap_without_the_coupling_eV": 2.84, "r²SCAN_gap_with_the_coupling_eV": 2.84, "valence_top_at": "zone-boundary point k = (1, 0, 0)", "conduction_bottom_at": "Γ", "valence_spin_splitting_meV": 0, "valence_spin_splitting_coefficient_α_eV_Å": 0, "conduction_spin_splitting_meV": 0, "conduction_spin_splitting_coefficient_α_eV_Å": 0}, "structure": {"cell": {"a": 13.905, "b": 6.974, "c": 9.815, "beta": 125.46}, "sites": [["Rb", "4i", 0.0815, 0, 0.3648], ["Rb", "4i", 0.3173, 0, 0.1889], ["Sn", "4i", 0.3729, 0, 0.8062], ["S", "4g", 0, 0.2407, 0], ["S", "4i", 0.1924, 0, 0.7736], ["S", "4i", 0.3788, 0, 0.5729]], "relaxed_in": "r²SCAN+rVV10", "starting_structure": "a calculated one, made by putting other elements into a structure from the Materials Project or the Crystallography Open Database and relaxing it with the learned potential PET-OMat"}, "ground_state": {"method": "r²SCAN+rVV10", "program": "dft", "energy_above_hull_meV_per_atom": 0, "magnetic_order": "none"}, "notes_on_the_results": {"notes": ["Without the coupling, neither edge is a threefold level that lies clear of the other bands, so no split-off energy is given."]}, "run_times": {"this_property": ["r²SCAN single point, 2 runs (12 atoms): 10 s (30 k-points) and 15 s (108 k-points) on 4 vCPUs (AMD EPYC).", "r²SCAN single point with band energies (12 atoms, 30 k-points, bands at 73 k-points): 11 s on 16 vCPUs (AMD EPYC).", "r²SCAN single point with band energies (12 atoms, 30 k-points, bands at 11 k-points): 9 s on 4 vCPUs (AMD EPYC).", "r²SCAN+SOC single point with band energies (12 atoms, 30 k-points, with a search for the band edges over many further k-points): 15 s on 16 vCPUs (AMD EPYC).", "Together these used 9.2 vCPU-minutes."]}}